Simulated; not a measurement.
{"step": "CH2CO* → CH2* + CO*", "face": "Rh(211)", "about": "Part of a network of reactions for the thermal atomic layer deposition of Rh on itself. The slab was cut from the crystal at rev-vdW-DF2's lattice (a = 3.811 Å), and is 8.4 Å thick, with its lowest 50% of atoms held. It has (111) terraces three atoms wide, between (100) steps. In rev-vdW-DF2's tests of this slab with Cl, CO and an adatom, a finer k-mesh than the energies' moved an energy of adsorption by up to 0.02 eV (1.3%), a wider cell (where the site was the same) by 0.006 eV (0.4%), and more held layers by 0.03 eV (1.7%), where the percentages are of those energies' mean size. The clean slab has no moment in rev-vdW-DF2, but r²SCAN+rVV10 has a magnetic state that is 2 meV an atom lower, which isn't used.", "method": "Plane-wave PAW DFT in our DFT code. rev-vdW-DF2 made the structures and vibrations, from starts that learned potentials proposed, and r²SCAN+rVV10, optB88-vdW and RPBE are single points on those structures. optB88-vdW is close kin to rev-vdW-DF2, so their agreement shows little, and RPBE has no dispersion, so it binds large fragments too weakly. A star marks what is adsorbed. Each fragment is alone in its cell on a clean face, where a film that grows is crowded and rough. Energies are electronic, with no zero-point energy unless they say so. The slab is Rh72, with its lowest 36 atoms held, in a cell of 1.07 nm² by 25 Å, with a dipole correction. Its k-mesh is 2×2 shifted for structures and 3×3 for energies, which are extrapolated from a Gaussian smearing of 0.2 eV. Each energy had a search for lower electronic states. rev-vdW-DF2's also tested for a magnet, and the other methods have spin only where it found one. Wavenumbers are with the slab held still, so by the reduced mass the stretch of a bond to one of its atoms is too low, by up to about half where that atom is much the lighter. Reactants and products are each at their lowest found, and apart, from runs that aren't among those timed here. Free molecules and solids were relaxed in rev-vdW-DF2 too, in cells and meshes of their own, and each method has one cutoff for them and the slab. Atoms count as bonded within 1.22 times the sum of their covalent radii plus 0.1 Å, and hollows of different stacking aren't told apart.", "search": "The learned potential PET-MAD began 18 scans and 40 guesses with the bonds half made, and refined the lowest, which it also tried at 24 other places. Another learned potential climbed from 32 copies of the lowest tops. DFT tried 3 of the lowest paths, and a lower one may exist. Moves between sites and conformers are taken to be faster than the step. One calculator jumped between all these structures, which is the likely cause of any warning on its trajectory's energy.", "known_errors": ["Against 15 barriers of small molecules on Ru, Rh, Ir and NiAl, derived from measurements (three are those of functionals that match molecular beams, one of them RPBE), the mean absolute error was 0.41 eV (46% of the mean size) in rev-vdW-DF2, 0.50 (55%) in r²SCAN+rVV10, 0.35 (39%) in optB88-vdW and 0.16 (18%) in RPBE. On average rev-vdW-DF2 put the 7 from the gas 0.56 eV (77%) too low, the 5 splittings on the surface 0.29 eV (31%) too low and the 3 recombinations 0.28 eV (22%) too high. In rev-vdW-DF2, 29 differences between them of over 0.2 eV (0.87 on average) were 58% off, and 86% had the right sign. So rev-vdW-DF2 missed our pass mark (0.2 eV and 25%, with differences under 50% off and 85% right in sign). RPBE met it. Trends between faces are barely tested. No measured case had a halogen, a precursor or a large ligand, or was on Mo or a silicide.", "A random 162 steps were searched again on PET-MAD alone, about three times as hard and from another seed. In rev-vdW-DF2 its top was over 0.1 eV lower (about 14% of a typical barrier) in 24, and that much higher in 11. Only 10 of the lower ones were converged saddles that lead to the products, and those were at most 0.5 eV lower.", "As a test of the program alone, VASP made r²SCAN+rVV10 single points on the same structures for 1099 steps of smaller fragments without spin. Its barriers differed from our DFT code's by a mean 0.004 eV (0.6% of their mean size), and by at most 0.03."], "outcome": "The top is a saddle that was converged on DFT's forces, with a negative curvature along its mode. DFT relaxations from its two sides gave the structures before and after it. Those could stop at 0.05 eV/Å, so either may be a shelf and no true minimum.", "top_above_the_reactants_eV": {"rev-vdW-DF2": 0.35, "r²SCAN+rVV10": 0.47, "optB88-vdW": 0.29, "RPBE": -0.2, "range": "0.67 eV, 205% of their mean size (0.18 eV without RPBE)"}, "top_above_the_free_molecule_eV": {"rev-vdW-DF2": -1.75, "r²SCAN+rVV10": -2.0, "optB88-vdW": -1.7, "RPBE": -1.12, "range": "0.88 eV, 54% of their mean size (0.30 eV without RPBE)", "signs": "agree"}, "reaction_energy_eV": {"rev-vdW-DF2": -0.66, "r²SCAN+rVV10": -0.59, "optB88-vdW": -0.75, "RPBE": -1.18, "range": "0.59 eV, 74% of their mean size (0.16 eV without RPBE)", "signs": "agree"}, "rates": {"about": "By transition-state theory, at kT/h over the highest in free energy of the top and the two sides, with no tunnelling, diffusion or count of equivalent paths. Where two fragments meet, a constant is per site, and is to be multiplied by both coverages. The adsorbate's atoms vibrate harmonically on a rigid slab, with imaginary modes and those under 50 cm⁻¹ raised to that, which understates the entropy of what is loosely bound.", "°C": [200, 300, 400], "forward": {"rev-vdW-DF2_zero_point_change_to_the_top_eV": -0.04, "rev-vdW-DF2_prefactor_over_the_top_at_300_°C_per_s": "1.2e+14", "log10_rate_constant_per_s": {"rev-vdW-DF2": [10.7, 11.4, 11.9], "r²SCAN+rVV10": [9.4, 10.3, 10.9], "optB88-vdW": [11.4, 11.9, 12.3], "RPBE": [13.0, 13.1, 13.1], "range": [3.6, 2.8, 2.2], "range_without_RPBE": [2.0, 1.6, 1.4]}}, "backward": {"rev-vdW-DF2_zero_point_change_to_the_top_eV": 0.04, "rev-vdW-DF2_prefactor_over_the_top_at_300_°C_per_s": "3.5e+12", "log10_rate_constant_per_s": {"rev-vdW-DF2": [1.4, 3.4, 4.7], "r²SCAN+rVV10": [0.9, 2.9, 4.3], "optB88-vdW": [1.1, 3.1, 4.5], "RPBE": [-1.9, 0.4, 2.1], "range": [3.3, 3.0, 2.6], "range_without_RPBE": [0.5, 0.5, 0.4]}}, "from_the_gas": {"about": "Of an ideal gas that is trapped at every collision, and then either leaves or takes this step, on 15 sites a nm².", "collisions_per_site_and_s_at_10_Pa": [12000.0, 11000.0, 10000.0], "log10_chance_per_collision": {"rev-vdW-DF2": [0.0, 0.0, 0.0], "r²SCAN+rVV10": [0.0, 0.0, 0.0], "optB88-vdW": [0.0, 0.0, 0.0], "RPBE": [0.0, 0.0, 0.0], "range": [0.0, 0.0, 0.0], "range_without_RPBE": [0.0, 0.0, 0.0]}}}, "in_rev-vdW-DF2": {"apart": {"CH2CO*": "C to 1 Rh; C to 3 Rh; O to 2 Rh", "CH2*": "C to 2 Rh", "CO*": "C to 2 Rh"}, "along_the_path": {"before": {"eV_against_the_top_on_the_structures_mesh": -0.12, "parting_C1–C4_Å": 1.5, "bonded": "C to 2 Rh; C to 1 Rh"}, "top": {"eV_against_the_top_on_the_structures_mesh": 0.0, "parting_C1–C4_Å": 1.77, "bonded": "C to 2 Rh; C to 1 Rh"}, "after": {"eV_against_the_top_on_the_structures_mesh": -1.0, "parting_C1–C4_Å": 2.88, "bonded": "C to 2 Rh (×2)"}}, "at_the_top": {"bonds_to_the_slab_Å": {"C1–Rh(s)": [2.07, 2.19], "C4–Rh(s)": [1.86]}, "own_bonds_Å": {"C1–H2": 1.1, "C1–H3": 1.1, "C1–C4": 1.77, "C4–O5": 1.18}, "bader_charge_e": -0.27, "bader_charges_e": {"C1": -0.27, "H2": 0.07, "H3": 0.07, "C4": 0.94, "O5": -1.08}, "work_function_eV": {"clean": 5.15, "with_it": 5.24}, "d_band_centre_of_the_bonded_atoms_when_clean_eV": -1.59, "largest_move_of_a_slab_atom_Å": 0.14, "wavenumbers_cm-1": "396i 35 95 143 348 390 448 562 622 914 932 1303 1855 2941 3029", "structure_Å": "C1 0.00 0.00 1.69; H2 0.47 0.92 2.06; H3 -0.70 -0.45 2.41; C4 1.36 -1.11 1.94; O5 1.89 -1.33 2.97; Rh(s) 0.99 -1.17 0.12; Rh(s) -1.16 0.51 0.05"}}, "notes": ["No barrier was sought between the gas and its adsorbed state.", "In RPBE the top lies below the reactants or the products, so the barrier is only the rise to the higher of those."], "run_times": ["a search for a fragment's poses with the learned potential PET-MAD (77 atoms): 474 s on 16 vCPUs (Intel Xeon).", "a search for a step's saddles with the learned potential PET-MAD (77 atoms): 925 s on 16 vCPUs (Intel Xeon).", "rev-vdW-DF2 search for a saddle and its ends in our DFT code, with the learned potential PET-MAD choosing the steps (77 atoms): 1,537 s on 16 vCPUs (Intel Xeon).", "rev-vdW-DF2 relaxation of a slab in our DFT code (72 atoms): 34 s on 16 vCPUs (AMD EPYC).", "rev-vdW-DF2 single point on a slab in our DFT code, with a search for lower electronic states, 3 runs (72 to 77 atoms): 25 to 1,183 s each on 16 vCPUs (AMD EPYC, Intel Xeon).", "r²SCAN+rVV10 single point on a slab in our DFT code, with a search for lower electronic states, 2 runs (72 to 77 atoms): 122 to 396 s each on 16 vCPUs (AMD EPYC, Intel Xeon).", "optB88-vdW single point on a slab in our DFT code, with a search for lower electronic states, 2 runs (72 to 77 atoms): 38 to 110 s each on 16 vCPUs (AMD EPYC, Intel Xeon).", "RPBE single point on a slab in our DFT code, with a search for lower electronic states, 2 runs (72 to 77 atoms): 29 to 55 s each on 16 vCPUs (AMD EPYC).", "searches for saddles and their ends with a learned potential, and not DFT (77 atoms): 25 s on one shared H100.", "rev-vdW-DF2 force constants of an adsorbate by finite differences in our DFT code (77 atoms): 522 s on 16 vCPUs (AMD EPYC)."]}